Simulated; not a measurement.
{"formula": "Na2Mn(SeO4)2·2H2O", "space_group": "P2_1/c", "property": "effective masses", "method": {"name": "r²SCAN+U without spin–orbit coupling or phonons, as the bare bands' conductivity masses, averaged over each edge's carriers at 300 K", "program": "The DFT code and BoltzTraP2 26.3.1"}, "notes": ["A carrier's mass is the harmonic mean over directions.", "The distance to the next band is the least at one k-point, among the states within 0.1 eV of the edge.", "The moments are held in their order, which a real crystal may have lost at 300 K. Another order, even of nearly the same energy, can halve or double a heavy mass.", "Values are capped at 50 mₑ. A heavier mass is only rough, and the interpolation's noise can make it far too light.", "These masses can depend strongly on the U, and with the same U two codes differed by a quarter in one of our tests. Real carriers in such a crystal may hop as small polarons, which are left out.", "The remaining notes are on the crystal's structure and ground state.", "In our tests on oxides of divalent Mn or Ni, the gap in r²SCAN with a U was mostly too narrow, by up to 1.8 eV.", "r²SCAN+U can choose the wrong magnetic order, or give one to a crystal that really has none."], "caution": "Some of these results are doubtful; see the notes after them.", "structure": {"cell": {"a": 5.861, "b": 13.244, "c": 5.719, "beta": 106}, "sites": [["Na", "4e", 0.4267, 0.1234, 0.7658], ["Mn", "2a", 0, 0, 0], ["H", "4e", 0.0978, 0.2048, 0.0004], ["H", "4e", 0.3058, 0.154, 0.1915], ["Se", "4e", 0.2283, 0.6186, 0.067], ["O", "4e", 0.0316, 0.1729, 0.4969], ["O", "4e", 0.1883, 0.1411, 0.0346], ["O", "4e", 0.2413, 0.5392, 0.8462], ["O", "4e", 0.2773, 0.5539, 0.3248], ["O", "4e", 0.4458, 0.6995, 0.0855]], "relaxed_in": "r²SCAN+U (U = 1.7 eV on Mn)", "starting_structure": "a measured one from the Crystallography Open Database"}, "values": {"electron_mass_mₑ": 0.55, "electron_masses_by_direction_mₑ": {"at 6° from c": 0.51, "along b": 0.57, "at 6° from the normal to the bc plane": 0.58}, "electron_density_of_states_mass_mₑ": 0.54, "effective_density_of_conduction_states_at_300_K_per_cm3": 1e+19, "distance_to_the_next_conduction_band_of_its_spin_eV": 0.58, "hole_mass_mₑ": "over 50", "hole_masses_by_direction_mₑ": {"along b": 33, "along a": "over 50", "normal to the ab plane": "over 50"}, "hole_density_of_states_mass_mₑ": 16, "effective_density_of_valence_states_at_300_K_per_cm3": 1.6e+21, "distance_to_the_next_valence_band_of_its_spin_eV": 0.0}, "ground_state": {"method": "r²SCAN+U", "program": "dft", "energy_above_hull_meV_per_atom": 1, "magnetic_order": "antiferromagnetic"}, "notes_on_the_results": {"notes": ["Holes: 32.6 mₑ along b, 82 along a and 170 normal to the ab plane, with a harmonic mean of 61. Their density-of-states mass, with all bands and valleys, is 15.9 mₑ. At the edge's own wavevector, the next band of its spin lies 0.06 eV lower. Among the states within 0.1 eV of the edge, that vertical distance falls to zero.", "The magnetic cell is twice as large as the crystal's primitive cell. That folds the bands, so the next band can be the same one, brought from another wavevector."], "on_the_method": {"known_error": "We have no test on magnets or on bands as narrow as its holes', whose masses depend strongly on the functional and the U, and whose real carriers often hop as small polarons."}}, "run_times": {"this_property": ["r²SCAN+U single point with band energies, 9 runs (76 atoms, 63 k-points, spin-polarised): from 82 s (bands at 1 k-point) to 10 min (bands at 174 k-points) on 16 vCPUs (AMD EPYC), summing to 55 min.", "BoltzTraP2, band interpolation and Boltzmann transport (76 atoms, 12 bands, 295 irreducible k-points): 9 s on 4 vCPUs (Intel Xeon).", "Together these used 15 vCPU-hours."]}}